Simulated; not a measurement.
{"formula": "Ca3Al2Si2", "space_group": "Immm", "property": "orbital make-up of the electronic states", "method": {"name": "r²SCAN, with Löwdin's projections of the states", "program": "our DFT code", "known_error": "In our tests on 61 crystals, our DFT code and VASP agreed within 0.05 eV on a centre and 1 point on a share nine times in ten, but another choice of orbitals often changes a share by 10 to 60% of itself, and typically moves a centre by 0.1 eV, or by 0.3 for an early metal's d and 0.7 for a metal's p."}, "notes": ["Our DFT code projects the states on free atoms' orbitals, made orthogonal by Löwdin's method, and our own script averages over energy, so counts and shares are approximate.", "A shell's centre is the mean energy of the middle 80% of its filled states, over all its element's atoms, and its marks are the means around their 10% and 90% points. Its count includes its share of the bonds, so a formally empty shell has one too.", "Energies are from the Fermi level, and states are counted down to −17 eV. A shell may have gaps between its marks, so its centre is a mean and needn't be a level. Weight in a distant band can pull a mark far out, and the centre too.", "Densities of states are of both spins, and are converged to about 5%, except beside narrow peaks and in dips. Those at the Fermi level are averaged over about 0.1 eV, so beside a steep edge they take in its tail.", "The rest of the states lies in shells that aren't named, such as most elements' outer s, or in no orbital, as between the atoms. Most metals' empty p shells aren't projected on, so their neighbours' counts and shares take in part of that weight.", "The empty d shell of Ca is projected on for the shares, and not for the counts.", "The d shell of Ca is wide enough to take in part of the neighbours' states, so its weight at the Fermi level can be too high."], "structure": {"cell": {"a": 4.084, "b": 4.547, "c": 18.458}, "sites": [["Ca", "2a", 0, 0, 0], ["Ca", "4j", 0.5, 0, 0.1863], ["Al", "4i", 0, 0, 0.4315], ["Si", "4j", 0.5, 0, 0.3562]], "relaxed_in": "r²SCAN", "starting_structure": "a measured one from the Crystallography Open Database"}, "values": {"filled_shells": {"Al 3p": {"electrons_per_atom": 2.6, "centre_eV": -2.87, "lower_mark_eV": -7.5, "upper_mark_eV": -0.7}, "Si 3p": {"electrons_per_atom": 3.8, "centre_eV": -2.25, "lower_mark_eV": -4.6, "upper_mark_eV": -1.0}}, "states_at_the_fermi_level_per_eV_per_atom": 0.24, "mean_states_per_eV_per_atom_in_ranges_from_the_fermi_level": {"−1.5 to 0 eV": 0.41, "−0.3 to 0 eV": 0.27, "0 to 0.3 eV": 0.24, "0 to 1.5 eV": 0.45}, "shares_at_the_fermi_level_percent": {"Ca 3d": 48, "Al 3p": 25, "Si 3p": 16, "the rest": 11}, "states_at_the_fermi_level_per_eV_per_atom_of_its_element": {"Ca 3d": 0.27, "Al 3p": 0.22, "Si 3p": 0.13}}, "ground_state": {"method": "r²SCAN", "program": "our DFT code", "energy_above_hull_meV_per_atom": 6, "magnetic_order": "none"}, "notes_on_the_results": {"notes": ["Within 1.5 eV of the Fermi level the density of states, per eV and atom and averaged over about 0.1 eV, is highest (0.74) at −1.25 eV. Within 1.5 eV of the Fermi level it is lowest (0.23) at −0.40 eV."]}, "run_times": {"this_property": ["Our DFT code, r²SCAN single point with density of states, 2 runs (7 atoms, 9×9×9 k-mesh, 17×17×17 k-mesh for the density of states): 12 to 33 s each on 16 vCPUs (AMD EPYC).", "Of these, the runs added for the analysis of the shells used 8.8 vCPU-minutes.", "Of these, the runs added for the analysis of the Fermi level used 3.2 vCPU-minutes."]}}